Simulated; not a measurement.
{"formula": "C16H12FNO3", "space_group": "P-1", "property": "Bader charges", "method": {"name": "r²SCAN+rVV10, with Bader's analysis of the density", "program": "our DFT code", "known_error": "In our tests on over 100 crystals, our DFT code's and VASP's mean charges of an element differed by 0.01 e in the median, and by about 0.3 e at most, in perchlorates, where our DFT code's match a calculation with all the electrons."}, "notes": ["Sites are numbered by element in the order of the structure's list, and are given only where an element's atoms differ by 0.05 e or more.", "A Bader charge is not an oxidation state: in a salt it's usually smaller, and in an alloy it also counts how the atoms share the space.", "Our own script averages the atoms' charges, and gives any maximum of the density on a bond between two like atoms of a non-metal or metalloid to those atoms.", "The remaining notes are on the crystal's structure and ground state.", "In a crystal of molecules, the gap in r²SCAN+rVV10 was typically 35 to 45% narrower than by G₀W₀ in our tests."], "values": {"mean_charges_e": {"C": 0.23, "H": 0.16, "O": -1.2, "N": -1.37, "F": -0.69}, "charges_of_unlike_sites_e": {"C1": -0.03, "C2": 0.46, "C3": 0.0, "C4": 0.03, "C5": -0.03, "C6": 0.34, "C7": 0.03, "C8": -0.04, "C9": 1.53, "C10": -0.03, "C11": 0.0, "C12": -0.01, "C13": -0.02, "C14": 0.57, "C15": -0.04, "C16": 1.01, "H1": 0.52, "H2": 0.07, "H3": 0.04, "H4": 0.11, "H5": 0.11, "H6": 0.09, "H7": 0.07, "H8": 0.07, "H9": 0.06, "H10": 0.07, "H11": 0.62, "H12": 0.07, "O1": -1.27, "O2": -1.19, "O3": -1.13}, "mean_basin_volumes_Å3": {"C": 9.5, "H": 5.6, "O": 16.6, "N": 14.4, "F": 16.6}}, "structure": {"cell": {"a": 6.825, "b": 7.613, "c": 12.561, "alpha": 98, "beta": 103.38, "gamma": 95.52}, "sites": [["C", "2i", 0.0111, 0.112, 0.3225], ["C", "2i", 0.0422, 0.8021, 0.0442], ["C", "2i", 0.069, 0.9609, 0.3665], ["C", "2i", 0.0837, 0.7119, 0.9502], ["C", "2i", 0.0753, 0.3924, 0.1292], ["C", "2i", 0.0846, 0.1608, 0.6215], ["C", "2i", 0.1507, 0.2077, 0.9372], ["C", "2i", 0.1916, 0.8604, 0.707], ["C", "2i", 0.2468, 0.3992, 0.5732], ["C", "2i", 0.2738, 0.4028, 0.1153], ["C", "2i", 0.2889, 0.1349, 0.6492], ["C", "2i", 0.3082, 0.3103, 0.0183], ["C", "2i", 0.344, 0.9842, 0.6917], ["C", "2i", 0.4114, 0.2815, 0.6138], ["C", "2i", 0.4038, 0.6145, 0.3007], ["C", "2i", 0.4481, 0.5069, 0.2008], ["H", "2i", 0.0683, 0.6393, 0.4604], ["H", "2i", 0.0414, 0.4652, 0.2018], ["H", "2i", 0.1284, 0.2101, 0.3121], ["H", "2i", 0.1747, 0.1372, 0.8613], ["H", "2i", 0.2278, 0.9448, 0.3948], ["H", "2i", 0.2366, 0.7218, 0.9391], ["H", "2i", 0.2319, 0.7412, 0.7401], ["H", "2i", 0.2967, 0.7075, 0.2742], ["H", "2i", 0.3264, 0.5227, 0.3426], ["H", "2i", 0.4606, 0.3226, 0.0064], ["H", "2i", 0.4586, 0.6955, 0.5079], ["H", "2i", 0.5016, 0.9604, 0.7116], ["O", "2i", 0.2763, 0.5366, 0.5339], ["O", "2i", 0.3766, 0.4961, 0.8071], ["O", "2i", 0.4729, 0.2065, 0.5183], ["N", "2i", 0.0654, 0.3196, 0.5777], ["F", "2i", 0.1979, 0.9017, 0.1218]], "relaxed_in": "r²SCAN+rVV10", "starting_structure": "a measured one from the Crystallography Open Database"}, "ground_state": {"method": "r²SCAN+rVV10", "program": "our DFT code", "energy_above_hull_meV_per_atom": 240, "magnetic_order": "none"}, "notes_on_the_results": {"notes": ["The basins leave out 3% of the cell, where the density is under 0.001 electrons per bohr³."]}, "run_times": {"this_property": ["Our DFT code, r²SCAN+rVV10 single point with Bader charges (66 atoms, 72 k-points): 45 s on 16 vCPUs (AMD EPYC)."]}}